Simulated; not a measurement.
{"formula": "Sr2Ta2O7", "space_group": "Fd-3m", "property": "relaxed structure and formation energy", "method": {"name": "r²SCAN", "program": "dft", "known_error": "On oxides and halides in our tests, it missed measured formation enthalpies by 0.07 eV per atom and volumes by 1% on average. Its competing phases and elements may have used any of our builds. Put on one zero, their energies agreed within 0.13 meV per atom in nine of ten, but about one magnetic run in fifty ended in another state."}, "notes": ["A learned potential took the relaxation's first steps, and DFT finished it. No distortion of lower symmetry was looked for, except any that an order of spins or orbitals brings, so the crystal may be unstable against one.", "The values with spin–orbit coupling rest on a further run, with no atom moved. All the others leave it out.", "The hull is built from a list of measured and predicted phases of these elements, in the same method. Most of those were relaxed by a learned potential and then loosely by DFT, which in a few left the potential's cell as it was.", "In our tests the cohesive energies of 22 transition metals missed by 0.4 eV per atom on average, and a compound carries its elements' errors in proportion.", "A label such as O1 counts that element's sites, in the structure's order.", "The formation energy is relative to fcc Sr (ferromagnetic in r²SCAN, unlike the real metal; the moments lower that metal by about 8 meV per Sr atom), bcc Ta and O₂ molecules.", "The gap in r²SCAN is typically 20 to 30% too narrow, by our tests."], "structure": {"origin_choice": 2, "cell": {"a": 10.64}, "sites": [["Sr", "16c", 0, 0, 0], ["Ta", "16d", 0.5, 0.5, 0.5], ["O", "8a", 0.125, 0.125, 0.125], ["O", "48f", 0.4378, 0.125, 0.125]], "relaxed_in": "r²SCAN", "before_relaxation": {"source": "a guess, made by putting other elements into another crystal's structure, and relaxing or resizing it with learned potentials", "space_group": "Fd-3m", "origin_choice": 2, "cell": {"a": 10.646}, "sites": [["Sr", "16c", 0, 0, 0], ["Ta", "16d", 0.5, 0.5, 0.5], ["O", "8a", 0.125, 0.125, 0.125], ["O", "48f", 0.4377, 0.125, 0.125]]}}, "values": {"formation_energy_eV_per_atom": -3.274, "energy_above_hull_meV_per_atom": 56, "cohesive_energy_eV_per_atom": 6.85, "band_gap_eV": 2.07, "gap_is_direct": true, "least_direct_gap_eV": 2.07, "density_g_per_cm3": 7.16, "volume_Å3_per_atom": 13.69, "magnetic_order": "none", "formation_energy_with_spin_orbit_eV_per_atom": -3.271, "band_gap_with_spin_orbit_eV": 2.01, "least_direct_gap_with_spin_orbit_eV": 2.01, "dimensions_of_bonding": 3, "is_polar": false, "nearest_neighbours_Å": {"Ta–O": 1.99, "Sr–O": 2.3}, "neighbours": {"Sr": "8 O (2 at 2.30 and 6 at 2.74 Å, the nearest two 180° apart)", "Ta": "6 O at 1.99 Å [TaO₆ octahedron]", "O1": "4 Sr at 2.30 Å", "O2": "2 Ta at 1.99 Å (141° apart) and 2 Sr at 2.74 Å"}, "shortest_distances_of_other_pairs_Å": {"Sr–Sr": 3.76, "Sr–Ta": 3.76, "Ta–Ta": 3.76}, "lowest_mixture_of_other_formulas": [{"formula": "Sr5Ta4O15", "space_group": "P-3c1", "share_of_atoms": 0.727, "formation_energy_eV_per_atom": -3.329, "structure_is_from": "the Materials Project"}, {"formula": "SrTa2O6", "space_group": "Pnma", "share_of_atoms": 0.273, "formation_energy_eV_per_atom": -3.296, "structure_is_from": "the Materials Project"}], "energy_above_that_mixture_meV_per_atom": 45}, "measured": ["Measured on Sr2Ta2O7 (Cmcm): band gap 4.6 eV (powder).", "Measured on Sr2Ta2O7 (Cmcm): band gap 4.5 eV.", "Measured on Sr2Ta2O7 (Cmcm): band gap 4.6 eV.", "Measured on Sr2Ta2O7 (Cmc21): volume 13.84 Å³/atom (diffraction)."], "notes_on_the_results": {"notes": ["Through its 8 O, Sr shares edges with 6 Sr and 6 Ta. Through its 6 O, Ta shares edges with 6 Sr, and corners with 6 Ta (Ta–O–Ta 141°).", "The crystal lies 56 meV per atom above another structure of this formula, one from the Materials Project in space group Cmc2_1. That structure has a formation energy of −3.331 eV per atom and 14.0 Å³ per atom, and is listed with 22 atoms in its primitive cell. On its own mesh of k-points, that structure's gap is 3.5 eV in r²SCAN. The Materials Project or the COD lists a sample in that space group.", "The relaxed crystal is itself among the listed phases, one built by analogy with a form of Ca₂Ta₂O₇.", "No moments survive from a start with parallel spins.", "The band gap is direct, at Γ."]}, "run_times": {"relaxation_and_ground_state": ["The learned potential PET-MAD, first guess at the structure, which DFT may not use (22 atoms): 17 s on 4 vCPUs (AMD EPYC).", "r²SCAN single point, 3 runs (22 atoms): from 8 s (3×3×3 k-mesh) to 13 s (3×3×3 k-mesh, spin-polarised) on 4 vCPUs (AMD EPYC), summing to 32 s.", "r²SCAN relaxation (22 atoms, 3×3×3 k-mesh, 5 steps): 11 s on 4 vCPUs (AMD EPYC).", "r²SCAN single point with band energies, 2 runs (22 atoms, 3×3×3 k-mesh): 9 s (bands at 2 k-points) and 14 s (bands at 20 k-points) on 4 vCPUs (AMD EPYC).", "r²SCAN+SOC single point with band energies (22 atoms, 3×3×3 k-mesh, bands at 6 k-points): 8 s on 16 vCPUs (AMD EPYC).", "Together these used 7.7 vCPU-minutes."]}}